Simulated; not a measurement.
{"formula": "YFe6Ga6", "space_group": "Immm", "property": "Bader charges", "method": {"name": "r²SCAN, with Bader's analysis of the density", "program": "our DFT code", "known_error": "In our tests on over 100 crystals, our DFT code's and VASP's mean charges of an element differed by 0.01 e in the median, and by about 0.3 e at most, in perchlorates, where our DFT code's match a calculation with all the electrons."}, "notes": ["Sites are numbered by element in the order of the structure's list, and are given only where an element's atoms differ by 0.05 e or more.", "A Bader charge is not an oxidation state: in a salt it's usually smaller, and in an alloy it also counts how the atoms share the space.", "Our own script averages the atoms' charges, and gives any maximum of the density on a bond between two like atoms of a non-metal or metalloid to those atoms.", "Electrons between the atoms, as in an electride, count as an atom's unless the density has a maximum there.", "The remaining notes are on the crystal's structure and ground state.", "r²SCAN can give a metal moments that are too large, or that the real one lacks, and can choose the wrong order."], "structure": {"cell": {"a": 5.009, "b": 8.553, "c": 8.627}, "sites": [["Y", "2a", 0, 0, 0], ["Fe", "4h", 0, 0.2579, 0.5], ["Fe", "8k", 0.25, 0.25, 0.25], ["Ga", "4g", 0, 0.3338, 0], ["Ga", "4i", 0, 0, 0.3459], ["Ga", "4j", 0.5, 0, 0.1884]], "relaxed_in": "r²SCAN", "starting_structure": "a calculated one from the Materials Project"}, "values": {"mean_charges_e": {"Y": 1.61, "Fe": -0.1, "Ga": -0.17}, "charges_of_unlike_sites_e": {"Ga1": -0.16, "Ga2": -0.09, "Ga3": -0.27}, "mean_basin_volumes_Å3": {"Y": 14.3, "Fe": 12.8, "Ga": 15.6}}, "ground_state": {"method": "r²SCAN", "program": "our DFT code", "energy_above_hull_meV_per_atom": 0, "magnetic_order": "ferromagnetic"}, "run_times": {"this_property": ["Our DFT code, r²SCAN single point with Bader charges (13 atoms, 576 k-points, spin-polarised): 58 s on 16 vCPUs (AMD EPYC)."]}}